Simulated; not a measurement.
{"formula": "SrAl4O7", "space_group": "C2/c", "property": "Seebeck coefficient against doping and temperature", "of": {"carriers": "holes"}, "method": {"name": "Boltzmann equation at a constant relaxation time, on HSE06's bands with spin–orbit coupling, as our own script fitted them to its levels and r²SCAN's", "program": "The DFT code and BoltzTraP2 26.3.1", "known_error": "In our only tests with gaps over 1 eV in r²SCAN, on three oxides and TiCoSb, whose gaps reach 2.2 eV, it fell short of all 14 measured coefficients, typically by a third."}, "notes": ["BoltzTraP2 interpolated the bands from 202 k-points that symmetry leaves distinct, and misses further points near the edges by about 1 meV.", "Each mass is that of one parabolic band with as many holes and the same conductivity or Seebeck coefficient.", "While one sign of carrier conducts, the coefficient depends on how the relaxation time changes with energy, and not on its length. The second set of values has scattering in proportion to the density of states, which in doped crystals missed measurements by more, nearly always falling short, and sometimes had the wrong sign.", "The highest power factor is sought among the dopings of 10¹⁷ to 10²¹ per cm³ that give the coefficient the carriers' own sign, and leave the Fermi level within 0.5 eV of the gap.", "Doping only moves the Fermi level in the static crystal's bands, which is crude at 10²¹ per cm³. Phonon drag and polarons are left out, and whether the crystal can be so doped or so heated isn't calculated.", "The remaining notes are on the crystal's structure and ground state.", "The gap in r²SCAN is typically 20 to 30% too narrow, by our tests."], "caution": "Some of these results are doubtful; see the notes after them.", "structure": {"cell": {"a": 13.058, "b": 9.03, "c": 5.549, "beta": 106.17}, "sites": [["Sr", "4e", 0, 0.1894, 0.25], ["Al", "8f", 0.1214, 0.4402, 0.7654], ["Al", "8f", 0.1686, 0.0867, 0.7941], ["O", "4e", 0, 0.4749, 0.25], ["O", "8f", 0.119, 0.0377, 0.045], ["O", "8f", 0.1249, 0.259, 0.6704], ["O", "8f", 0.1903, 0.445, 0.097]], "relaxed_in": "r²SCAN", "starting_structure": "a measured one from the Crystallography Open Database"}, "values": {"net_doping_per_cm3": [1e+18, 1e+19, 1e+20, 1e+21], "seebeck_coefficient_microvolt_per_K": {"300 K": [684, 486, 286, 72], "600 K": [716, 517, 317, 106], "900 K": [732, 533, 334, 123]}, "seebeck_coefficient_with_scattering_by_density_of_states_microvolt_per_K": {"300 K": [717, 519, 320, 105], "600 K": [752, 554, 354, 138], "900 K": [765, 567, 367, 153]}, "seebeck_coefficient_by_axis_microvolt_per_K": {"best conducting": {"300 K": [685, 486, 286, 72], "600 K": [716, 517, 318, 106], "900 K": [732, 534, 334, 123]}, "second": {"300 K": [610, 412, 212, 22], "600 K": [661, 463, 264, 77], "900 K": [704, 506, 308, 131]}, "third": {"300 K": [599, 400, 199, -3], "600 K": [641, 442, 242, 40], "900 K": [673, 477, 279, 95]}}, "conductivity_over_relaxation_time_1e18_per_ohm_m_s": {"300 K": [0.014, 0.14, 1.4, 14], "600 K": [0.014, 0.14, 1.4, 13], "900 K": [0.013, 0.13, 1.3, 13]}, "conductivity_over_relaxation_time_by_axis_1e18_per_ohm_m_s": {"best conducting": {"300 K": [0.042, 0.42, 4.2, 41], "600 K": [0.041, 0.41, 4.1, 39], "900 K": [0.04, 0.4, 3.9, 38]}, "second": {"300 K": [0.0002, 0.002, 0.018, 0.075], "600 K": [0.00011, 0.0011, 0.011, 0.069], "900 K": [9e-05, 0.0009, 0.0088, 0.069]}, "third": {"300 K": [0.00017, 0.0017, 0.015, 0.049], "600 K": [8.6e-05, 0.00085, 0.008, 0.041], "900 K": [6e-05, 0.0006, 0.0057, 0.037]}}, "fermi_level_below_the_valence_band_top_eV": {"300 K": [-0.15, -0.09, -0.03, 0.07], "600 K": [-0.34, -0.22, -0.1, 0.07], "900 K": [-0.53, -0.35, -0.17, 0.06]}, "conductivity_mass_in_electron_masses": {"300 K": [2.0, 2.0, 2.0, 2.1], "600 K": [2.1, 2.1, 2.1, 2.1], "900 K": [2.1, 2.1, 2.1, 2.2]}, "seebeck_mass_in_electron_masses": {"300 K": [4.4, 4.4, 4.2, 2.5], "600 K": [2.8, 2.8, 2.7, 1.9], "900 K": [2.1, 2.1, 2.1, 1.6]}, "highest_power_factor_over_relaxation_time_1e10_W_per_m_K2_s": {"300 K": 15, "600 K": 20, "900 K": 23}, "doping_at_that_power_factor_per_cm3": {"300 K": 3e+20, "600 K": 4e+20, "900 K": 5e+20}, "seebeck_coefficient_at_that_power_factor_microvolt_per_K": {"300 K": 186, "600 K": 186, "900 K": 190}, "gap_of_these_bands_eV": 5.55}, "ground_state": {"method": "r²SCAN", "program": "dft", "energy_above_hull_meV_per_atom": 12, "magnetic_order": "none"}, "notes_on_the_results": {"notes": ["The bands are r²SCAN's, corrected by a fit to HSE06's own levels at 36 k-points. Near the edges the fit misses a point that is left out of it by about 1 meV, on average.", "The bands have a gap of 5.55 eV, against a gap of 4.48 eV in r²SCAN with spin–orbit coupling.", "Within 0.3 eV of their top, the valence bands have maxima at Γ (one valley).", "The values without an axis are for grains of all orientations side by side. In so low a symmetry the axes are the conductivity's principal ones, which are found anew at each doping and temperature. It can conduct under 5% as well along the second and along the third as it does at best, so the coefficient there is of little use."]}, "run_times": {"this_property": ["r²SCAN+SOC single point with band energies, 6 runs (24 atoms, 32 k-points): from 35 s (bands at 6 k-points) to 2.2 min (bands at 73 k-points) on 16 vCPUs, summing to 8.3 min.", "Gaussian-process model of a hybrid's correction to the bands, 3 runs: 1 to 2 s each on 4 vCPUs (AMD EPYC), summing to 4 s.", "HSE06+SOC single point with band energies, 2 runs (24 atoms, 12 k-points, light settings): 9.8 min (bands at 12 k-points) and 17 min (bands at 18 k-points) on 16 vCPUs (AMD EPYC).", "BoltzTraP2, band interpolation and Boltzmann transport (24 atoms, 9 bands, 202 irreducible k-points): 4 s on 4 vCPUs (AMD EPYC).", "BoltzTraP2, band interpolation and search for valleys (24 atoms, 9 bands, 202 irreducible k-points): 2 s on 4 vCPUs (AMD EPYC).", "Together these used 9.2 vCPU-hours."]}}